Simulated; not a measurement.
{"formula": "Ni9IrPt2", "space_group": "P4/mmm", "property": "electric field gradients and quadrupole couplings", "method": {"name": "r²SCAN", "program": "our DFT code", "known_error": "These runs use our DFT code's usual PAW data, as the ground state did."}, "notes": ["The gradients are for atoms at rest. Vzz is the tensor's principal value of largest size. A coupling is the size of eQVzz/h, for the isotope's tabulated quadrupole moment Q (Stone, IAEA, INDC(NDS)-0833, 2021). A site's number counts its element's sites in the structure's order.", "Spin–orbit coupling is left out, which can move the gradients at and beside Ir and Pt. In our tests it moved some heavy elements' by next to nothing, and Bi's in Bi₂Se₃ by over half.", "The gradients are those of the magnetic state, whose order, uneven filling of the orbitals or slight distortion can give a site a gradient or an asymmetry that the structure's symmetry forbids. Where it makes a site's atoms differ, the largest is given. An NQR line leaves out the hyperfine field of that order, which would split it.", "The remaining notes are on the crystal's structure and ground state.", "The magnetic orders were compared without spin–orbit coupling, which is strong on Ir, and can change which is lowest.", "r²SCAN can give a metal moments that are too large, or that the real one lacks, and can choose the wrong order."], "caution": "Some of these results are doubtful; see the notes after them.", "structure": {"cell": {"a": 3.615, "c": 10.853}, "sites": [["Ni", "1a", 0, 0, 0], ["Ni", "2e", 0, 0.5, 0.5], ["Ni", "2g", 0, 0, 0.3299], ["Ni", "4i", 0, 0.5, 0.1637], ["Ir", "1c", 0.5, 0.5, 0], ["Pt", "2h", 0.5, 0.5, 0.334]], "relaxed_in": "r²SCAN", "starting_structure": "a calculated one from the Alexandria database"}, "values": {"sites": {"Ni1": {"Vzz_1e21_V_per_m2": 1.62, "asymmetry": 0.0, "isotope": "61Ni", "quadrupole_coupling_size_MHz": 6.35, "highest_NQR_line_MHz": 3.18}, "Ni2": {"Vzz_1e21_V_per_m2": 1.2, "asymmetry": 0.83, "isotope": "61Ni", "quadrupole_coupling_size_MHz": 4.7, "highest_NQR_line_MHz": 2.61}, "Ni3": {"Vzz_1e21_V_per_m2": 1.25, "asymmetry": 0.0, "isotope": "61Ni", "quadrupole_coupling_size_MHz": 4.91, "highest_NQR_line_MHz": 2.46}, "Ni4": {"Vzz_1e21_V_per_m2": 2.8, "asymmetry": 0.49, "isotope": "61Ni", "quadrupole_coupling_size_MHz": 11.0, "highest_NQR_line_MHz": 5.7}, "Ir": {"Vzz_1e21_V_per_m2": -1.1, "asymmetry": 0.0, "Vzz_axis": "along c", "isotope": "191Ir", "quadrupole_coupling_size_MHz": 21.7, "highest_NQR_line_MHz": 10.8}, "Pt": {"Vzz_1e21_V_per_m2": null}}}, "ground_state": {"method": "r²SCAN", "program": "our DFT code", "energy_above_hull_meV_per_atom": 12, "magnetic_order": "ferromagnetic"}, "notes_on_the_results": {"notes": ["In 10²¹ V/m², Vzz comes out as +0.29 (asymmetry 0.00) at Pt. That isn't given as a value, since it changes much with the k-points.", "At Ir, a coarser mesh of k-points changes the gradient by 23%.", "By Löwdin's projections in our DFT code, Ir's d orbitals hold 8.12 electrons, and dxy + dx²−y² − (dxz + dyz)/2 − dz² is −0.01, with z along the axis of Vzz. These counts move charge from anions to cations, so they compare only between sites with like neighbours, and to about 0.03 electron. A positive imbalance makes Vzz more positive, but uneven p orbitals, which aren't counted, often outweigh it.", "The gradient at Ir is less sure than the known error says.", "The gradient at Ni1, Ni2, Ni3 and Ni4 is less sure than the known error says. In our repeats of gradients over 0.3 × 10²¹ V/m² that passed our other checks, our DFT code's and VASP's sizes differed by over a quarter at 17 of 48 sites of Ni, against 4% of the sites of most other elements.", "At Ni1, Ni2, Ni3 and Ni4, a coarser mesh of k-points may change the gradient by up to a quarter, or by 0.04 × 10²¹ V/m² where it is small.", "Where the asymmetry is near 1, Vzz's sign and axis say little."]}, "run_times": {"this_property": ["Our DFT code, r²SCAN single point with electric field gradients (12 atoms, 1,296 k-points, spin-polarised): 2.1 min on 16 vCPUs (Intel Xeon).", "Our DFT code, r²SCAN single point with electric field gradients on a coarser k-mesh as a check (12 atoms, 588 k-points, spin-polarised): 4.3 min on 4 vCPUs (Intel Xeon).", "Our DFT code, r²SCAN single point (12 atoms, 588 k-points, spin-polarised): 55 s on 16 vCPUs (Intel Xeon).", "Together these used 65 vCPU-minutes."]}}